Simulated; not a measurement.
{"formula": "KAgTeCl6", "space_group": "P312", "property": "electric field gradients and quadrupole couplings", "method": {"name": "r²SCAN+rVV10", "program": "dft", "known_error": "In our tests on 74 crystals, 83 quadrupole couplings of various elements lay typically 10% from the measured ones, and within 25% four times in five, though small ones can be far off."}, "notes": ["The gradients are for atoms at rest. Vzz is the tensor's principal value of largest size. A coupling is the size of eQVzz/h, for the isotope's tabulated quadrupole moment Q (Stone, IAEA, INDC(NDS)-0833, 2021).", "Spin–orbit coupling is left out, which can move the gradients at and beside Te. In our tests it moved some heavy elements' by next to nothing, and Bi's in Bi₂Se₃ by over half.", "The remaining notes are on the crystal's structure and ground state.", "r²SCAN+rVV10 puts Cu's and Ag's filled d levels too high, so such a compound's gap is typically 1 to 2 eV too narrow, and can close.", "With spin–orbit coupling a gap in r²SCAN+rVV10 is usually too narrow, so it needn't be nearer the real one than the gap without."], "values": {"sites": {"K": {"Vzz_1e21_V_per_m2": -0.108, "asymmetry": 0.01, "isotope": "39K", "quadrupole_coupling_size_MHz": 0.157, "highest_NQR_line_MHz": 0.079}, "Ag": {"Vzz_1e21_V_per_m2": 1.48, "asymmetry": 0.0}, "Te": {"Vzz_1e21_V_per_m2": -0.22, "asymmetry": 0.02}, "Cl": {"Vzz_1e21_V_per_m2": 15.9, "asymmetry": 0.34, "Vzz_axis": "towards a neighbouring Te", "isotope": "35Cl", "quadrupole_coupling_size_MHz": 31.4, "highest_NQR_line_MHz": 16.0}}}, "structure": {"cell": {"a": 6.923, "c": 6.423}, "sites": [["K", "1a", 0, 0, 0], ["Ag", "1d", "1/3", "2/3", 0.5], ["Te", "1f", "2/3", "1/3", 0.5], ["Cl", "6l", 0.378, 0.019, 0.7295]], "relaxed_in": "r²SCAN+rVV10", "starting_structure": "a calculated one from the Alexandria database"}, "ground_state": {"method": "r²SCAN+rVV10", "program": "dft", "energy_above_hull_meV_per_atom": 40, "magnetic_order": "none"}, "notes_on_the_results": {"notes": ["By Löwdin's projections, Cl's p orbital along the axis of Vzz holds 1.63 electrons, and the two across it 1.93 each on average. These counts move charge from anions to cations, so they compare only between sites with like neighbours, and to about 0.03 electron. In our tests such counts followed large changes of a gradient, but not always those of about 10%.", "The remaining notes are on the crystal's structure and ground state.", "The crystal's relaxation began in space group P1 with 9 atoms in the primitive cell, and ended within 0.03 Å of the higher symmetry of space group P312."]}, "run_times": {"this_property": ["r²SCAN+rVV10 single point with electric field gradients (9 atoms, 180 k-points): 15 s on 16 vCPUs (Intel Xeon).", "r²SCAN+rVV10 single point (9 atoms, 180 k-points): 50 s on 16 vCPUs (Intel Xeon).", "Together these used 17 vCPU-minutes."]}}